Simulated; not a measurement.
{"formula": "Cs2Cu2F7", "space_group": "C2/m", "property": "Bader charges", "method": {"name": "r²SCAN, with Bader's analysis of the density", "program": "our DFT code", "known_error": "In our tests on over 100 crystals, our DFT code's and VASP's mean charges of an element differed by 0.01 e in the median, and by about 0.3 e at most, in perchlorates, where our DFT code's match a calculation with all the electrons."}, "notes": ["A Bader charge is not an oxidation state: in a salt it's usually smaller, and in an alloy it also counts how the atoms share the space.", "Our own script averages the atoms' charges, and gives any maximum of the density on a bond between two like atoms of a non-metal or metalloid to those atoms.", "The remaining notes are on the crystal's structure and ground state.", "r²SCAN can choose the wrong magnetic order, or give one to a crystal that really has none."], "caution": "The crystal's structure or ground state is in some doubt; see the notes after the results.", "structure": {"cell": {"a": 6.357, "b": 13.409, "c": 4.837, "beta": 114.06}, "sites": [["Cs", "4g", 0, 0.1706, 0], ["Cu", "4i", 0.3252, 0, 0.6646], ["F", "2c", 0, 0, 0.5], ["F", "4i", 0.3547, 0, 0.177], ["F", "8j", 0.184, 0.3662, 0.3376]], "relaxed_in": "r²SCAN", "starting_structure": "a calculated one from the Alexandria database"}, "values": {"mean_charges_e": {"Cs": 0.94, "Cu": 1.5, "F": -0.69}, "mean_basin_volumes_Å3": {"Cs": 33.4, "Cu": 8.6, "F": 14.7}}, "ground_state": {"method": "r²SCAN", "program": "our DFT code", "energy_above_hull_meV_per_atom": 70, "magnetic_order": "antiferromagnetic", "kind_of_order_is_decided_in_this_method": false}, "notes_on_the_results": {"notes": ["The remaining notes are on the crystal's structure and ground state.", "The magnetic order is undecided, since the lowest states are too close to rank with confidence.", "The gap depends on the order: in r²SCAN and on the same k-points, another state, with a net moment of 1.0 μB per formula unit, has a gap that is 0.18 eV narrower.", "Without a U, the gap in r²SCAN of a compound with moments on an open d shell can be several times too narrow."]}, "run_times": {"this_property": ["Our DFT code, r²SCAN single point with Bader charges (22 atoms, 120 k-points, spin-polarised): 59 s on 16 vCPUs (Intel Xeon)."]}}